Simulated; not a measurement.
{"formula": "Sb3SeBr4Cl3", "space_group": "P3m1", "property": "Mössbauer parameters", "of": {"nucleus": "121Sb"}, "method": {"name": "r²SCAN+rVV10", "program": "dft", "known_error": "In our tests its isomer shifts missed 16 measured ones by 0.5 mm/s on average, and its quadrupole couplings missed 83 measured ones of various elements, three of them Sb's, by 10% in the median."}, "notes": ["The parameters are for atoms at rest. Velocities are for the γ ray of 37.13 keV. The coupling is eQVzz, for the ground level's tabulated quadrupole moment Q of −543 mb (Stone, IAEA, INDC(NDS)-0833, 2021).", "The isomer shift is against InSb, from the density at the nucleus by a straight line that is fitted to the measured shifts of 16 sites. In our tests that line put InSb itself at +0.47 mm/s, and not at zero. How well it ranks similar crystals hasn't been tested.", "Spin–orbit coupling is left out, which can move the gradients at and beside Sb. In our tests it moved some heavy elements' by next to nothing, and Bi's in Bi₂Se₃ by over half.", "The remaining notes are on the crystal's structure and ground state.", "The gap of a halide in r²SCAN+rVV10 is typically 25 to 35% too narrow, by our tests.", "With spin–orbit coupling a gap in r²SCAN+rVV10 is usually too narrow, so it needn't be nearer the real one than the gap without."], "values": {"sites": {"Sb": {"isomer_shift_mm_per_s": -9.55, "quadrupole_coupling_mm_per_s": 6.97, "Vzz_1e21_V_per_m2": -15.9, "asymmetry": 0.05, "Vzz_axis": "towards a neighbouring Se"}}}, "structure": {"cell": {"a": 7.948, "c": 6.275}, "sites": [["Sb", "3d", 0.1617, 0.8383, 0], ["Se", "1a", 0, 0, 0.2565], ["Br", "1b", "1/3", "2/3", 0.7028], ["Br", "3d", 0.5049, 0.4951, 0.2492], ["Cl", "3d", 0.8428, 0.1572, 0.7562]], "relaxed_in": "r²SCAN+rVV10", "starting_structure": "a calculated one from the Open Quantum Materials Database"}, "ground_state": {"method": "r²SCAN+rVV10", "program": "dft", "energy_above_hull_meV_per_atom": 58, "magnetic_order": "none"}, "notes_on_the_results": {"notes": ["By Löwdin's projections, Sb's valence shell holds 1.97 s and 2.13 p electrons, of which the p orbital along the axis of Vzz holds 0.79 electrons, and the two across it 0.67 each on average. These counts move charge from anions to cations, so they compare only between sites with like neighbours, and to about 0.03 electron. In our tests an imbalance of under 0.2 electron followed the gradient poorly. In a few test crystals an s electron was worth about −19 mm/s of shift, and a p electron +1."]}, "run_times": {"this_property": ["r²SCAN+rVV10 single point with electric field gradients (11 atoms, 150 k-points): 42 s on 4 vCPUs (Intel Xeon).", "r²SCAN+rVV10 single point (11 atoms, 150 k-points): 46 s on 4 vCPUs (Intel Xeon).", "Together these used 5.9 vCPU-minutes."]}}